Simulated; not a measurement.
{"formula": "Ba3Sb2O", "space_group": "Pbam", "property": "point defect", "of": {"defect": "Sb vacancy", "site": ["Sb", "4h", 0.1121, 0.9785, 0.5]}, "method": {"name": "DD-RSH-CAM supercell at one k-point, with the atoms held where r²SCAN+rVV10 left them after a search in PBEsol, and corrected for its size", "program": "Our DFT code for the hybrid's energies, with VASP 6.6.1 for the search and the defect's orbitals, our DFT code for the band gap and the permittivities, and pydefect 0.10.1 for the correction", "known_error": "This sort of defect wasn't checked systematically, but donors' levels deeper than 0.1 eV were 0.4 eV from measured ones on average, and anion vacancies' 0.2 eV. Those checks against measurement, and any on this hybrid's levels in the notes, took its energies from VASP, and weren't repeated with our DFT code's, which are used here."}, "notes": ["Charges from +3 to −1 were calculated, in a supercell of 48 atoms whose images lie 10.2 Å apart. There, at one mean-value k-point, away from Γ, VASP relaxed 14 defect structures with PBEsol, and then, with r²SCAN+rVV10, the best at each charge that the defect held. A relaxation stops, often at its first step in the second functional, once it is predicted to gain under 4 meV more in the first or 8 meV in the second, and that gain is counted. One that runs out of steps may have up to 50 meV left. The size correction (after Kumagai and Oba) uses a static permittivity of 15.3 to 17.3 by axis. Of two sites it is on the one that is lowest at a charge of +1, by 0.31 eV in PBEsol. Its other charges were started only there, and on another site its levels may differ.", "In our tests on nine oxides of Zn, Cd or main-group metals, DD-RSH-CAM's gap was always wider than the measured one, by 0.7 eV on average. So this gap may be too wide, and levels may lie nearer one edge or both than is given.", "The remaining notes are on the crystal's structure and ground state.", "Without spin–orbit coupling, a narrow gap in r²SCAN+rVV10 of a compound of Sb, Te, Hg or Tl can be too wide as well as too narrow."], "structure": {"cell": {"a": 12.45, "b": 12.689, "c": 5.087}, "sites": [["Ba", "4g", 0.0289, 0.1734, 0], ["Ba", "4g", 0.1812, 0.5157, 0], ["Ba", "4h", 0.2445, 0.7391, 0.5], ["Sb", "4h", 0.0121, 0.3879, 0.5], ["Sb", "4h", 0.1121, 0.9785, 0.5], ["O", "4g", 0.2299, 0.1942, 0]], "relaxed_in": "r²SCAN+rVV10", "starting_structure": "a measured one from the Crystallography Open Database"}, "values": {"host_band_gap_eV": 1.11, "stable_charges": [1, 0], "further_charges_may_be_stable": true, "transition_levels": [{"charges": "+1/0", "above_valence_band_eV": 0.95, "below_conduction_band_eV": 0.16}]}, "ground_state": {"method": "r²SCAN+rVV10", "program": "our DFT code", "energy_above_hull_meV_per_atom": 0, "magnetic_order": "none"}, "notes_on_the_results": {"notes": ["VASP then ran DD-RSH-CAM on two of the defect's structures and on the perfect cell, with the atoms held. Those are the states that were stable in r²SCAN or might become so, and the hybrid hasn't tested any other charge. The valence-band top is the perfect cell's highest level, moved by r²SCAN's step from its k-point to the true top, and the gap of 1.1 eV is DD-RSH-CAM's by our DFT code. These values leave out spin–orbit coupling, which narrows the ground state's gap by 0.05 eV. DD-RSH-CAM's share of exact exchange falls from 100% at short range to 13% at long range, which is the inverse of the crystal's electronic permittivity, and is half way between at 0.4 Å. Our DFT code then ran each of VASP's DD-RSH-CAM supercells again, with its own PAW files, starting from VASP's spins, and sought no other spin. The hybrid's energies and forces, the potentials for its size corrections and the perfect cell's levels are all our DFT code's. VASP's runs give only the shapes and heights of the defect's orbitals, which decide whether a state counts, and the atoms' shares of the spin.", "As the Fermi level rises through the gap, the defect's charge goes from +1 to 0. (+1/0) lies 0.95 eV above the valence-band top and 0.16 eV below the conduction-band bottom. No negative state was found to be stable in the gap (but no starting structure put a second electron into the first one's distortion).", "Counting from the valence-band top, the study from r²SCAN+rVV10's energies, in HSE06's gap of 1.0 eV, has (+1/0) at 0.71 eV. That puts (+1/0) 0.25 eV below HSE06's conduction-band bottom. That study's energy at a charge of 0 isn't plain r²SCAN's, whose self-interaction tends to spread a carrier. The trapped electron's energy is taken from its orbital, as calculated in the same structure without that carrier. Not all of that study's levels are settled.", "At a charge of +1, its nearest Sb (at first 2.84 Å away) moves about 0.7 Å inwards, and its nearest Ba (at first 3.46 Å away) moves about 0.25 Å inwards. At a charge of 0, with one unpaired electron and 65% of the atoms' spin on two Sb, its nearest Sb (at first 2.84 Å away) moves about 0.85 Å inwards, and its nearest Ba (at first 3.46 Å away) moves about 0.3 Å inwards."]}, "run_times": {"this_property": ["Our DFT code, r²SCAN DFPT permittivity and Born charges with their ground state (24 atoms, 72 k-points, further k-points of its own for the field's response): 3.9 min on 16 vCPUs (AMD EPYC).", "Our DFT code, RPA@r²SCAN dielectric matrix at one q-point with its ground state (24 atoms, 2 k-points, 3,352 empty bands, 100 eV screening cutoff): 5.2 min on 16 vCPUs (AMD EPYC).", "Our DFT code, DD-RSH-CAM single point (24 atoms, 8 k-points): 2.2 min on 32 vCPUs (AMD EPYC).", "Our DFT code, DD-RSH-CAM's screened stand-in single point with band energies (24 atoms, 8 k-points, bands at 4 k-points): 3.6 min on 32 vCPUs (AMD EPYC).", "Our DFT code, r²SCAN single point (24 atoms, 12 k-points): 23 s on 4 vCPUs (AMD EPYC).", "Our DFT code, r²SCAN single point (24 atoms, 72 k-points): 17 s on 16 vCPUs (AMD EPYC).", "Our DFT code, r²SCAN single point with band energies, 4 runs (24 atoms, 32 k-points): from 22 s (bands at 34 k-points) to 46 s (bands at 67 k-points) on 16 vCPUs (AMD EPYC), summing to 1.9 min.", "Our DFT code, HSE06 single point with band energies (24 atoms, 8 k-points, bands at 4 k-points): 3.8 min on 32 vCPUs (AMD EPYC).", "Our DFT code, r²SCAN single point with band energies (24 atoms, 32 k-points, bands at 4 k-points): 16 s on 16 vCPUs (AMD EPYC).", "Our DFT code, r²SCAN DFPT Γ-point phonons, permittivity and Born charges with their ground state (24 atoms, 72 k-points, further k-points of its own for the field's response): 7.5 min on 16 vCPUs (AMD EPYC).", "pydefect, finite-size charge corrections, 24 runs: 2 to 7 s each on 4 vCPUs, summing to 71 s.", "Our DFT code, DD-RSH-CAM single point of a supercell, 3 runs (1 k-point): from 10 min (48 atoms) to 28 min (47 atoms, spin-polarised) on 4 vCPUs (Intel Xeon), summing to 49 min.", "Its runs, timed or not, include those on the perfect crystal, and the semilocal search for the defect's structures."]}}